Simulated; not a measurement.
{"material": "amorphous Ta₀.₉Nb₀.₁O₂.₅ on GaN", "family": "amorphous insulators on GaN and silicon carbide", "design": {"channel": "GaN", "host": "Ta", "guest": "Nb", "share": 0.1, "nitrogen": 0}, "what": "one periodic stack of amorphous Ta₀.₉Nb₀.₁O₂.₅ and GaN(0001), with two interfaces", "formula": "Ga120Nb3Ta27H18N120O84", "method": "Quenched from the melt with the learned potential PET-MAD, and partly relaxed in r²SCAN with the channel's inner planes held. The barriers use this stack's line-up, HSE06 edges for the channel, and dielectric-dependent PBE0 edges for the vibrating glass. The channel is two mirrored halves, whose backs are capped with hydrogen and face each other across a gap.", "check_against_measurements": {"summary": "Barriers for holes were compared with 18 photoemission values from three groups, mostly of simple oxides on GaN. A change of insulator within one group's values was 0.63 eV off, against 1.03 eV for predicting no change, but among the metal oxides alone it was hardly better than predicting no change. Barriers for electrons failed the same check (1.6 eV off, no better than no change), and oxynitrides, the interface's own dipole and the other properties are unchecked.", "properties": {"barrier for holes": {"bar": "missed, with an error in a change of 0.63 eV, where 0.5 was allowed and predicting no change gives 1.03", "least_change_taken_as_resolved": "0.65 eV"}}, "failed": {"barrier for electrons": "an error in a change of 1.63 eV, against a bar of 0.50 and 1.60 for predicting no change"}}, "known_limit": "Against 12 measured cases on GaN and SiC, ten of this method's conduction edges were within about 0.8 eV, as often high as low. MgO's was about 3 eV too low, and that of an oxide of Al and Ti 1.5 eV too high. So a change in the barrier for electrons between insulators was no better than predicting none.", "caveats": ["By our own rule, a cell is partly crystallised if its cations' strongest Bragg peak is over half a perfect crystal's. Glassy ones have 0.15 to 0.4 of it, and some lie between.", "The hybrid's gaps of these glasses can miss those of real films by about 2 eV either way. Silica's is 9.9 eV against a measured 8.9 (Afanas'ev and Stesmans, 2000), and MgO's barriers on GaN are 2.3 eV for holes and 0.1 for electrons, against a measured 1.2 and 2.8 (Supardan and colleagues, 2019)."], "against_photoemission": "This very pair wasn't compared. In the check's Ta₂O₅ on GaN, the insulator's conduction edge over the channel's valence edge is 0.78 eV above one group's measured value, and the barrier for holes is 0.44 eV above one group's measured value. This design may miss by another amount.", "quench_ps": 14.1, "partly_crystallised": false, "strongest_bragg_peak_of_the_cations": 0.483, "barriers_ev": {"electrons": 0.789, "holes": 1.507}, "r2scan_gap_at_one_k_point_ev": 2.402, "largest_force_left_ev_angstrom": 0.085, "structure_from_learned_potential": {"lattice_angstrom": [[9.567, 5.524, 0.0], [-9.567, 5.524, 0.0], [0.0, 0.0, 46.756]], "sites_fractional": [["Ga", 0.9993, 0.4994, 0.6], ["Ga", 0.1663, 0.8334, 0.5996], ["Ga", 0.9996, 0.0007, 0.5994], ["Ga", 0.1638, 0.331, 0.5994], ["Ga", 0.3308, 0.6662, 0.6004], ["Ga", 0.3335, 0.1676, 0.6003], ["Ga", 0.4977, 0.5015, 0.5985], ["Ga", 0.6643, 0.8338, 0.5987], ["Ga", 0.4999, 0.0016, 0.5988], ["Ga", 0.6664, 0.3315, 0.5986], ["Ga", 0.8302, 0.6651, 0.6037], ["Ga", 0.8361, 0.166, 0.6002], ["N", 0.1639, 0.6651, 0.5861], ["N", 0.3327, 0.0028, 0.5859], ["N", 0.167, 0.1656, 0.5858], ["N", 0.3291, 0.4998, 0.586], ["N", 0.4977, 0.8324, 0.5858], ["N", 0.5006, 0.3342, 0.5863], ["N", 0.6674, 0.6672, 0.5871], ["N", 0.8323, 0.9994, 0.586], ["N", 0.669, 0.1648, 0.5858], ["N", 0.8325, 0.5028, 0.587], ["N", 0.9961, 0.8307, 0.588], ["N", 0.9994, 0.3326, 0.5858], ["Ga", 0.1664, 0.6662, 0.5447], ["Ga", 0.3331, 0.0007, 0.5445], ["Ga", 0.167, 0.1666, 0.5445], ["Ga", 0.3323, 0.5002, 0.5445], ["Ga", 0.4994, 0.8329, 0.5444], ["Ga", 0.4999, 0.333, 0.5445], ["Ga", 0.6678, 0.6668, 0.545], ["Ga", 0.8333, 0.0004, 0.5444], ["Ga", 0.6673, 0.1661, 0.5444], ["Ga", 0.8336, 0.5013, 0.5451], ["Ga", 0.9989, 0.8323, 0.5454], ["Ga", 1.0, 0.3333, 0.5445], ["N", 0.0, 0.5, 0.5309], ["N", 0.1667, 0.8333, 0.5309], ["N", 0.0, 0.0, 0.5309], ["N", 0.1667, 0.3333, 0.5309], ["N", 0.3333, 0.6667, 0.5309], ["N", 0.3333, 0.1667, 0.5309], ["N", 0.5, 0.5, 0.5309], ["N", 0.6667, 0.8333, 0.5309], ["N", 0.5, 0.0, 0.5309], ["N", 0.6667, 0.3333, 0.5309], ["N", 0.8333, 0.6667, 0.5309], ["N", 0.8333, 0.1667, 0.5309], ["Ga", 0.0, 0.5, 0.489], ["Ga", 0.1667, 0.8333, 0.489], ["Ga", 0.0, 0.0, 0.489], ["Ga", 0.1667, 0.3333, 0.489], ["Ga", 0.3333, 0.6667, 0.489], ["Ga", 0.3333, 0.1667, 0.489], ["Ga", 0.5, 0.5, 0.489], ["Ga", 0.6667, 0.8333, 0.489], ["Ga", 0.5, 0.0, 0.489], ["Ga", 0.6667, 0.3333, 0.489], ["Ga", 0.8333, 0.6667, 0.489], ["Ga", 0.8333, 0.1667, 0.489], ["N", 0.1667, 0.6667, 0.4753], ["N", 0.3333, 1.0, 0.4753], ["N", 0.1667, 0.1667, 0.4753], ["N", 0.3333, 0.5, 0.4753], ["N", 0.5, 0.8333, 0.4753], ["N", 0.5, 0.3333, 0.4753], ["N", 0.6667, 0.6667, 0.4753], ["N", 0.8333, 1.0, 0.4753], ["N", 0.6667, 0.1667, 0.4753], ["N", 0.8333, 0.5, 0.4753], ["N", 0.0, 0.8333, 0.4753], ["N", 1.0, 0.3333, 0.4753], ["Ga", 0.1667, 0.6667, 0.4334], ["Ga", 0.3333, 1.0, 0.4334], ["Ga", 0.1667, 0.1667, 0.4334], ["Ga", 0.3333, 0.5, 0.4334], ["Ga", 0.5, 0.8333, 0.4334], ["Ga", 0.5, 0.3333, 0.4334], ["Ga", 0.6667, 0.6667, 0.4334], ["Ga", 0.8333, 1.0, 0.4334], ["Ga", 0.6667, 0.1667, 0.4334], ["Ga", 0.8333, 0.5, 0.4334], ["Ga", 0.0, 0.8333, 0.4334], ["Ga", 1.0, 0.3333, 0.4334], ["N", 0.0, 0.5, 0.4198], ["N", 0.1667, 0.8333, 0.4198], ["N", 0.0, 0.0, 0.4198], ["N", 0.1667, 0.3333, 0.4198], ["N", 0.3333, 0.6667, 0.4198], ["N", 0.3333, 0.1667, 0.4198], ["N", 0.5, 0.5, 0.4198], ["N", 0.6667, 0.8333, 0.4198], ["N", 0.5, 0.0, 0.4198], ["N", 0.6667, 0.3333, 0.4198], ["N", 0.8333, 0.6667, 0.4198], ["N", 0.8333, 0.1667, 0.4198], ["Ga", 0.0, 0.5, 0.3779], ["Ga", 0.1667, 0.8333, 0.3779], ["Ga", 0.0, 0.0, 0.3779], ["Ga", 0.1667, 0.3333, 0.3779], ["Ga", 0.3333, 0.6667, 0.3779], ["Ga", 0.3333, 0.1667, 0.3779], ["Ga", 0.5, 0.5, 0.3779], ["Ga", 0.6667, 0.8333, 0.3779], ["Ga", 0.5, 0.0, 0.3779], ["Ga", 0.6667, 0.3333, 0.3779], ["Ga", 0.8333, 0.6667, 0.3779], ["Ga", 0.8333, 0.1667, 0.3779], ["N", 0.1667, 0.6667, 0.3642], ["N", 0.3333, 1.0, 0.3642], ["N", 0.1667, 0.1667, 0.3642], ["N", 0.3333, 0.5, 0.3642], ["N", 0.5, 0.8333, 0.3642], ["N", 0.5, 0.3333, 0.3642], ["N", 0.6667, 0.6667, 0.3642], ["N", 0.8333, 1.0, 0.3642], ["N", 0.6667, 0.1667, 0.3642], ["N", 0.8333, 0.5, 0.3642], ["N", 0.0, 0.8333, 0.3642], ["N", 1.0, 0.3333, 0.3642], ["H", 0.3333, 1.0, 0.3424], ["H", 0.1667, 0.1667, 0.3424], ["H", 0.3333, 0.5, 0.3424], ["H", 0.5, 0.8333, 0.3424], ["H", 0.6667, 0.6667, 0.3424], ["H", 0.6667, 0.1667, 0.3424], ["H", 0.8333, 0.5, 0.3424], ["H", 0.0, 0.8333, 0.3424], ["H", 1.0, 0.3333, 0.3424], ["Ga", 0.9941, 0.4947, 0.0003], ["Ga", 0.1666, 0.8342, 0.0001], ["Ga", 0.9977, 0.9978, 0.9999], ["Ga", 0.1629, 0.3326, 0.9987], ["Ga", 0.3315, 0.6635, 0.9993], ["Ga", 0.3321, 0.1653, 0.9998], ["Ga", 0.4943, 0.4977, 0.9999], ["Ga", 0.6669, 0.8338, 0.0005], ["Ga", 0.4985, 1.0, 0.0002], ["Ga", 0.6621, 0.3333, 0.0008], ["Ga", 0.8311, 0.6646, 0.0009], ["Ga", 0.8326, 0.1628, 0.0002], ["N", 0.163, 0.6637, 0.0124], ["N", 0.3322, 0.0006, 0.0145], ["N", 0.1655, 0.1666, 0.0125], ["N", 0.3289, 0.497, 0.014], ["N", 0.4975, 0.8318, 0.0131], ["N", 0.4957, 0.3321, 0.0142], ["N", 0.6629, 0.6636, 0.0132], ["N", 0.8329, 0.9988, 0.015], ["N", 0.6669, 0.1674, 0.013], ["N", 0.8305, 0.4978, 0.0146], ["N", 0.9984, 0.8314, 0.0136], ["N", 0.9976, 0.3312, 0.0139], ["Ga", 0.1663, 0.6662, 0.0549], ["Ga", 0.3334, 0.0005, 0.0556], ["Ga", 0.1668, 0.1671, 0.0548], ["Ga", 0.3326, 0.4993, 0.0553], ["Ga", 0.4996, 0.833, 0.0551], ["Ga", 0.4992, 0.3331, 0.0556], ["Ga", 0.666, 0.6661, 0.0553], ["Ga", 0.8336, 0.0001, 0.0558], ["Ga", 0.6671, 0.1669, 0.0551], ["Ga", 0.8332, 0.4996, 0.0558], ["Ga", 0.0001, 0.8334, 0.0553], ["Ga", 0.0001, 0.333, 0.0554], ["N", 0.0, 0.5, 0.0692], ["N", 0.1667, 0.8333, 0.0692], ["N", 0.0, 0.0, 0.0692], ["N", 0.1667, 0.3333, 0.0692], ["N", 0.3333, 0.6667, 0.0692], ["N", 0.3333, 0.1667, 0.0692], ["N", 0.5, 0.5, 0.0692], ["N", 0.6667, 0.8333, 0.0692], ["N", 0.5, 0.0, 0.0692], ["N", 0.6667, 0.3333, 0.0692], ["N", 0.8333, 0.6667, 0.0692], ["N", 0.8333, 0.1667, 0.0692], ["Ga", 0.0, 0.5, 0.1111], ["Ga", 0.1667, 0.8333, 0.1111], ["Ga", 0.0, 0.0, 0.1111], ["Ga", 0.1667, 0.3333, 0.1111], ["Ga", 0.3333, 0.6667, 0.1111], ["Ga", 0.3333, 0.1667, 0.1111], ["Ga", 0.5, 0.5, 0.1111], ["Ga", 0.6667, 0.8333, 0.1111], ["Ga", 0.5, 0.0, 0.1111], ["Ga", 0.6667, 0.3333, 0.1111], ["Ga", 0.8333, 0.6667, 0.1111], ["Ga", 0.8333, 0.1667, 0.1111], ["N", 0.1667, 0.6667, 0.1248], ["N", 0.3333, 1.0, 0.1248], ["N", 0.1667, 0.1667, 0.1248], ["N", 0.3333, 0.5, 0.1248], ["N", 0.5, 0.8333, 0.1248], ["N", 0.5, 0.3333, 0.1248], ["N", 0.6667, 0.6667, 0.1248], ["N", 0.8333, 1.0, 0.1248], ["N", 0.6667, 0.1667, 0.1248], ["N", 0.8333, 0.5, 0.1248], ["N", 0.0, 0.8333, 0.1248], ["N", 1.0, 0.3333, 0.1248], ["Ga", 0.1667, 0.6667, 0.1666], ["Ga", 0.3333, 1.0, 0.1666], ["Ga", 0.1667, 0.1667, 0.1666], ["Ga", 0.3333, 0.5, 0.1666], ["Ga", 0.5, 0.8333, 0.1666], ["Ga", 0.5, 0.3333, 0.1666], ["Ga", 0.6667, 0.6667, 0.1666], ["Ga", 0.8333, 1.0, 0.1666], ["Ga", 0.6667, 0.1667, 0.1666], ["Ga", 0.8333, 0.5, 0.1666], ["Ga", 0.0, 0.8333, 0.1666], ["Ga", 1.0, 0.3333, 0.1666], ["N", 0.0, 0.5, 0.1803], ["N", 0.1667, 0.8333, 0.1803], ["N", 0.0, 0.0, 0.1803], ["N", 0.1667, 0.3333, 0.1803], ["N", 0.3333, 0.6667, 0.1803], ["N", 0.3333, 0.1667, 0.1803], ["N", 0.5, 0.5, 0.1803], ["N", 0.6667, 0.8333, 0.1803], ["N", 0.5, 0.0, 0.1803], ["N", 0.6667, 0.3333, 0.1803], ["N", 0.8333, 0.6667, 0.1803], ["N", 0.8333, 0.1667, 0.1803], ["Ga", 0.0, 0.5, 0.2222], ["Ga", 0.1667, 0.8333, 0.2222], ["Ga", 0.0, 0.0, 0.2222], ["Ga", 0.1667, 0.3333, 0.2222], ["Ga", 0.3333, 0.6667, 0.2222], ["Ga", 0.3333, 0.1667, 0.2222], ["Ga", 0.5, 0.5, 0.2222], ["Ga", 0.6667, 0.8333, 0.2222], ["Ga", 0.5, 0.0, 0.2222], ["Ga", 0.6667, 0.3333, 0.2222], ["Ga", 0.8333, 0.6667, 0.2222], ["Ga", 0.8333, 0.1667, 0.2222], ["N", 0.1667, 0.6667, 0.2359], ["N", 0.3333, 1.0, 0.2359], ["N", 0.1667, 0.1667, 0.2359], ["N", 0.3333, 0.5, 0.2359], ["N", 0.5, 0.8333, 0.2359], ["N", 0.5, 0.3333, 0.2359], ["N", 0.6667, 0.6667, 0.2359], ["N", 0.8333, 1.0, 0.2359], ["N", 0.6667, 0.1667, 0.2359], ["N", 0.8333, 0.5, 0.2359], ["N", 0.0, 0.8333, 0.2359], ["N", 1.0, 0.3333, 0.2359], ["H", 0.3333, 1.0, 0.2577], ["H", 0.1667, 0.1667, 0.2577], ["H", 0.3333, 0.5, 0.2577], ["H", 0.5, 0.8333, 0.2577], ["H", 0.6667, 0.6667, 0.2577], ["H", 0.6667, 0.1667, 0.2577], ["H", 0.8333, 0.5, 0.2577], ["H", 0.0, 0.8333, 0.2577], ["H", 1.0, 0.3333, 0.2577], ["Ta", 0.166, 0.8992, 0.8304], ["O", 0.4683, 0.4982, 0.6373], ["O", 0.7, 0.8562, 0.9624], ["O", 0.8159, 0.6573, 0.6441], ["O", 0.1273, 0.724, 0.8104], ["Ta", 0.0071, 0.1516, 0.6655], ["Ta", 0.6513, 0.2485, 0.8877], ["O", 0.8546, 0.152, 0.961], ["O", 0.5758, 0.3055, 0.7919], ["O", 0.5607, 0.2596, 0.8523], ["O", 0.9684, 0.1418, 0.7418], ["O", 0.6698, 0.0422, 0.7389], ["Ta", 0.9792, 0.3065, 0.9331], ["O", 0.9583, 0.6347, 0.9121], ["O", 0.7728, 0.954, 0.7863], ["O", 0.6959, 0.5304, 0.7223], ["Ta", 0.4835, 0.9621, 0.7536], ["O", 0.777, 0.3307, 0.7451], ["O", 0.8201, 0.0229, 0.6869], ["O", 0.2999, 0.3235, 0.7921], ["O", 0.0939, 0.0327, 0.8374], ["O", 0.5022, 0.8569, 0.6859], ["O", 0.2712, 0.883, 0.6923], ["O", 0.198, 0.8652, 0.9617], ["O", 0.659, 0.4297, 0.9109], ["Ta", 0.3498, 0.3486, 0.6596], ["O", 0.8521, 0.8546, 0.7401], ["O", 0.7243, 0.2012, 0.6931], ["O", 0.3311, 0.636, 0.9607], ["O", 0.8201, 0.3222, 0.9161], ["O", 0.6019, 0.7271, 0.8059], ["Ta", 0.4823, 0.3345, 0.9352], ["Ta", 0.7006, 0.2847, 0.825], ["Ta", 0.1722, 0.4472, 0.7075], ["O", 0.0367, 0.6247, 0.753], ["Ta", 0.0424, 0.5613, 0.7888], ["O", 0.0514, 0.0352, 0.6932], ["Ta", 0.6821, 0.43, 0.7572], ["O", 0.3656, 0.3763, 0.9137], ["O", 0.3524, 0.1714, 0.9591], ["Nb", 0.3667, 0.209, 0.7796], ["O", 0.9758, 0.4674, 0.6386], ["Nb", 0.6187, 0.8965, 0.8187], ["O", 0.6661, 0.8436, 0.6382], ["O", 0.2904, 0.4352, 0.7398], ["Nb", 0.8244, 0.4986, 0.9382], ["O", 0.1466, 0.5995, 0.7008], ["O", 0.8377, 0.6373, 0.9619], ["Ta", 0.8295, 0.2124, 0.7246], ["Ta", 0.1497, 0.7648, 0.7202], ["Ta", 0.7383, 0.7683, 0.7742], ["O", 0.6471, 0.3627, 0.9618], ["Ta", 0.8422, 0.9748, 0.9373], ["O", 0.8578, 0.4342, 0.8013], ["Ta", 0.345, 0.8464, 0.6575], ["O", 0.1443, 0.4685, 0.7894], ["O", 0.9969, 0.0282, 0.6383], ["O", 0.9473, 0.4513, 0.9608], ["O", 0.3749, 0.8754, 0.9122], ["O", 0.8201, 0.4663, 0.6838], ["Ta", 0.3414, 0.9898, 0.9376], ["O", 0.3068, 0.9359, 0.8519], ["Ta", 0.66, 0.8539, 0.6766], ["O", 0.9876, 0.9926, 0.9609], ["Ta", 0.9418, 0.0114, 0.8164], ["O", 0.6798, 0.3045, 0.6369], ["Ta", 0.8255, 0.3282, 0.6594], ["O", 0.4609, 0.4725, 0.9605], ["O", 0.4897, 0.9029, 0.7902], ["O", 0.0164, 0.7911, 0.8591], ["O", 0.865, 0.1818, 0.6406], ["O", 0.9781, 0.3075, 0.6897], ["O", 0.1617, 0.3107, 0.6391], ["O", 0.6582, 0.6879, 0.6906], ["O", 0.4731, 0.1745, 0.9133], ["O", 0.1469, 0.348, 0.9593], ["O", 0.1822, 0.9576, 0.9099], ["O", 0.4878, 0.0147, 0.9616], ["O", 0.4877, 0.3731, 0.7489], ["O", 0.4395, 0.0999, 0.7531], ["O", 0.3427, 0.2017, 0.6398], ["O", 0.7943, 0.9676, 0.8414], ["O", 0.924, 0.8515, 0.7974], ["O", 0.5123, 0.8296, 0.8523], ["O", 0.8834, 0.8619, 0.9099], ["Ta", 0.4901, 0.5198, 0.7208], ["O", 0.1406, 0.4532, 0.9137], ["O", 0.6778, 0.9104, 0.9102], ["Ta", 0.3163, 0.5117, 0.9321], ["O", 0.1928, 0.1581, 0.7537], ["O", 0.9491, 0.1508, 0.9131], ["O", 0.324, 0.8032, 0.7409], ["O", 0.0425, 0.3793, 0.7404], ["O", 0.5794, 0.6731, 0.7478], ["Ta", 0.0323, 0.0041, 0.7316], ["Ta", 0.1336, 0.3013, 0.7682], ["O", 0.4718, 0.3847, 0.6911], ["O", 0.2803, 0.0487, 0.8008], ["O", 0.4863, 0.9951, 0.6379], ["Ta", 0.8049, 0.624, 0.6837], ["O", 0.019, 0.1899, 0.7987], ["O", 0.754, 0.5962, 0.7774], ["O", 0.978, 0.7383, 0.6985], ["O", 0.8074, 0.3312, 0.8587], ["O", 0.3711, 0.5531, 0.6949], ["O", 0.6059, 0.0687, 0.8848], ["O", 0.4242, 0.6576, 0.9054], ["Ta", 0.5116, 0.8517, 0.8931], ["O", 0.6791, 0.1155, 0.817], ["Ta", 0.0138, 0.8154, 0.8982], ["O", 0.1939, 0.8396, 0.6379], ["O", 0.3318, 0.6886, 0.6395], ["O", 0.1279, 0.9044, 0.7402], ["O", 0.1878, 0.291, 0.688]]}, "structure_after_r2scan": {"lattice_angstrom": [[9.567, 5.524, 0.0], [-9.567, 5.524, 0.0], [0.0, 0.0, 46.756]], "sites_fractional": [["Ga", 0.0007, 0.4997, 0.6], ["Ga", 0.168, 0.8337, 0.5998], ["Ga", 0.0012, 0.0014, 0.5994], ["Ga", 0.1655, 0.3319, 0.5997], ["Ga", 0.3322, 0.6668, 0.6005], ["Ga", 0.335, 0.1686, 0.6005], ["Ga", 0.4993, 0.502, 0.5987], ["Ga", 0.6657, 0.8342, 0.5987], ["Ga", 0.501, 0.0015, 0.5986], ["Ga", 0.668, 0.3318, 0.5986], ["Ga", 0.8316, 0.6652, 0.6037], ["Ga", 0.8374, 0.1664, 0.6003], ["N", 0.1655, 0.6656, 0.5862], ["N", 0.3341, 0.0036, 0.586], ["N", 0.1687, 0.1666, 0.586], ["N", 0.3309, 0.5004, 0.5862], ["N", 0.4991, 0.8328, 0.5858], ["N", 0.5021, 0.3348, 0.5864], ["N", 0.669, 0.6677, 0.5871], ["N", 0.8339, 0.0002, 0.5861], ["N", 0.6704, 0.1652, 0.5859], ["N", 0.8339, 0.5031, 0.587], ["N", 0.9976, 0.8313, 0.5881], ["N", 0.0009, 0.3329, 0.586], ["Ga", 0.1666, 0.6662, 0.5447], ["Ga", 0.3333, 0.0009, 0.5445], ["Ga", 0.1673, 0.1669, 0.5445], ["Ga", 0.3324, 0.5003, 0.5446], ["Ga", 0.4995, 0.8329, 0.5444], ["Ga", 0.5, 0.3331, 0.5446], ["Ga", 0.6679, 0.6668, 0.545], ["Ga", 0.8335, 0.0006, 0.5445], ["Ga", 0.6675, 0.1662, 0.5444], ["Ga", 0.8339, 0.5014, 0.5451], ["Ga", 0.9991, 0.8324, 0.5454], ["Ga", 0.0003, 0.3334, 0.5446], ["N", 0.0, 0.5, 0.5309], ["N", 0.1667, 0.8333, 0.5309], ["N", 0.0, 0.0, 0.5309], ["N", 0.1667, 0.3333, 0.5309], ["N", 0.3333, 0.6667, 0.5309], ["N", 0.3333, 0.1667, 0.5309], ["N", 0.5, 0.5, 0.5309], ["N", 0.6667, 0.8333, 0.5309], ["N", 0.5, 0.0, 0.5309], ["N", 0.6667, 0.3333, 0.5309], ["N", 0.8333, 0.6667, 0.5309], ["N", 0.8333, 0.1667, 0.5309], ["Ga", 0.0, 0.5, 0.489], ["Ga", 0.1667, 0.8333, 0.489], ["Ga", 0.0, 0.0, 0.489], ["Ga", 0.1667, 0.3333, 0.489], ["Ga", 0.3333, 0.6667, 0.489], ["Ga", 0.3333, 0.1667, 0.489], ["Ga", 0.5, 0.5, 0.489], ["Ga", 0.6667, 0.8333, 0.489], ["Ga", 0.5, 0.0, 0.489], ["Ga", 0.6667, 0.3333, 0.489], ["Ga", 0.8333, 0.6667, 0.489], ["Ga", 0.8333, 0.1667, 0.489], ["N", 0.1667, 0.6667, 0.4753], ["N", 0.3333, 1.0, 0.4753], ["N", 0.1667, 0.1667, 0.4753], ["N", 0.3333, 0.5, 0.4753], ["N", 0.5, 0.8333, 0.4753], ["N", 0.5, 0.3333, 0.4753], ["N", 0.6667, 0.6667, 0.4753], ["N", 0.8333, 1.0, 0.4753], ["N", 0.6667, 0.1667, 0.4753], ["N", 0.8333, 0.5, 0.4753], ["N", 0.0, 0.8333, 0.4753], ["N", 1.0, 0.3333, 0.4753], ["Ga", 0.1667, 0.6667, 0.4334], ["Ga", 0.3333, 1.0, 0.4334], ["Ga", 0.1667, 0.1667, 0.4334], ["Ga", 0.3333, 0.5, 0.4334], ["Ga", 0.5, 0.8333, 0.4334], ["Ga", 0.5, 0.3333, 0.4334], ["Ga", 0.6667, 0.6667, 0.4334], ["Ga", 0.8333, 1.0, 0.4334], ["Ga", 0.6667, 0.1667, 0.4334], ["Ga", 0.8333, 0.5, 0.4334], ["Ga", 0.0, 0.8333, 0.4334], ["Ga", 1.0, 0.3333, 0.4334], ["N", 0.0, 0.5, 0.4198], ["N", 0.1667, 0.8333, 0.4198], ["N", 0.0, 0.0, 0.4198], ["N", 0.1667, 0.3333, 0.4198], ["N", 0.3333, 0.6667, 0.4198], ["N", 0.3333, 0.1667, 0.4198], ["N", 0.5, 0.5, 0.4198], ["N", 0.6667, 0.8333, 0.4198], ["N", 0.5, 0.0, 0.4198], ["N", 0.6667, 0.3333, 0.4198], ["N", 0.8333, 0.6667, 0.4198], ["N", 0.8333, 0.1667, 0.4198], ["Ga", 0.0, 0.5, 0.3779], ["Ga", 0.1667, 0.8333, 0.3779], ["Ga", 0.0, 0.0, 0.3779], ["Ga", 0.1667, 0.3333, 0.3779], ["Ga", 0.3333, 0.6667, 0.3779], ["Ga", 0.3333, 0.1667, 0.3779], ["Ga", 0.5, 0.5, 0.3779], ["Ga", 0.6667, 0.8333, 0.3779], ["Ga", 0.5, 0.0, 0.3779], ["Ga", 0.6667, 0.3333, 0.3779], ["Ga", 0.8333, 0.6667, 0.3779], ["Ga", 0.8333, 0.1667, 0.3779], ["N", 0.1667, 0.6667, 0.3642], ["N", 0.3333, 1.0, 0.3642], ["N", 0.1667, 0.1667, 0.3642], ["N", 0.3333, 0.5, 0.3642], ["N", 0.5, 0.8333, 0.3642], ["N", 0.5, 0.3333, 0.3642], ["N", 0.6667, 0.6667, 0.3642], ["N", 0.8333, 1.0, 0.3642], ["N", 0.6667, 0.1667, 0.3642], ["N", 0.8333, 0.5, 0.3642], ["N", 0.0, 0.8333, 0.3642], ["N", 1.0, 0.3333, 0.3642], ["H", 0.3333, 1.0, 0.3424], ["H", 0.1667, 0.1667, 0.3424], ["H", 0.3333, 0.5, 0.3424], ["H", 0.5, 0.8333, 0.3424], ["H", 0.6667, 0.6667, 0.3424], ["H", 0.6667, 0.1667, 0.3424], ["H", 0.8333, 0.5, 0.3424], ["H", 0.0, 0.8333, 0.3424], ["H", 1.0, 0.3333, 0.3424], ["Ga", 0.9961, 0.496, 0.0005], ["Ga", 0.1689, 0.8357, 0.0001], ["Ga", 0.9999, 0.9994, 0.0001], ["Ga", 0.1651, 0.3342, 0.9989], ["Ga", 0.3336, 0.6648, 0.9994], ["Ga", 0.334, 0.1667, 0.9999], ["Ga", 0.4962, 0.499, 0.0], ["Ga", 0.669, 0.8353, 0.0005], ["Ga", 0.5005, 0.0014, 0.0002], ["Ga", 0.6642, 0.3351, 0.0009], ["Ga", 0.8333, 0.6661, 0.001], ["Ga", 0.8347, 0.1643, 0.0003], ["N", 0.1651, 0.6651, 0.0124], ["N", 0.3344, 0.0023, 0.0145], ["N", 0.1677, 0.1682, 0.0126], ["N", 0.3309, 0.4982, 0.0141], ["N", 0.4996, 0.8332, 0.0131], ["N", 0.4976, 0.3334, 0.0142], ["N", 0.665, 0.665, 0.0131], ["N", 0.835, 0.0005, 0.015], ["N", 0.669, 0.169, 0.013], ["N", 0.8326, 0.4991, 0.0146], ["N", 0.0007, 0.8329, 0.0135], ["N", 0.9996, 0.3325, 0.0139], ["Ga", 0.1666, 0.6664, 0.0549], ["Ga", 0.3336, 0.0007, 0.0557], ["Ga", 0.1671, 0.1674, 0.0549], ["Ga", 0.3327, 0.4994, 0.0554], ["Ga", 0.4998, 0.8333, 0.0551], ["Ga", 0.4993, 0.3333, 0.0556], ["Ga", 0.6662, 0.6662, 0.0553], ["Ga", 0.8338, 0.0003, 0.0559], ["Ga", 0.6673, 0.1671, 0.0552], ["Ga", 0.8334, 0.4998, 0.0559], ["Ga", 0.0003, 0.8336, 0.0554], ["Ga", 0.0002, 0.3331, 0.0554], ["N", 0.0, 0.5, 0.0692], ["N", 0.1667, 0.8333, 0.0692], ["N", 0.0, 0.0, 0.0692], ["N", 0.1667, 0.3333, 0.0692], ["N", 0.3333, 0.6667, 0.0692], ["N", 0.3333, 0.1667, 0.0692], ["N", 0.5, 0.5, 0.0692], ["N", 0.6667, 0.8333, 0.0692], ["N", 0.5, 0.0, 0.0692], ["N", 0.6667, 0.3333, 0.0692], ["N", 0.8333, 0.6667, 0.0692], ["N", 0.8333, 0.1667, 0.0692], ["Ga", 0.0, 0.5, 0.1111], ["Ga", 0.1667, 0.8333, 0.1111], ["Ga", 0.0, 0.0, 0.1111], ["Ga", 0.1667, 0.3333, 0.1111], ["Ga", 0.3333, 0.6667, 0.1111], ["Ga", 0.3333, 0.1667, 0.1111], ["Ga", 0.5, 0.5, 0.1111], ["Ga", 0.6667, 0.8333, 0.1111], ["Ga", 0.5, 0.0, 0.1111], ["Ga", 0.6667, 0.3333, 0.1111], ["Ga", 0.8333, 0.6667, 0.1111], ["Ga", 0.8333, 0.1667, 0.1111], ["N", 0.1667, 0.6667, 0.1248], ["N", 0.3333, 1.0, 0.1248], ["N", 0.1667, 0.1667, 0.1248], ["N", 0.3333, 0.5, 0.1248], ["N", 0.5, 0.8333, 0.1248], ["N", 0.5, 0.3333, 0.1248], ["N", 0.6667, 0.6667, 0.1248], ["N", 0.8333, 1.0, 0.1248], ["N", 0.6667, 0.1667, 0.1248], ["N", 0.8333, 0.5, 0.1248], ["N", 0.0, 0.8333, 0.1248], ["N", 1.0, 0.3333, 0.1248], ["Ga", 0.1667, 0.6667, 0.1666], ["Ga", 0.3333, 1.0, 0.1666], ["Ga", 0.1667, 0.1667, 0.1666], ["Ga", 0.3333, 0.5, 0.1666], ["Ga", 0.5, 0.8333, 0.1666], ["Ga", 0.5, 0.3333, 0.1666], ["Ga", 0.6667, 0.6667, 0.1666], ["Ga", 0.8333, 1.0, 0.1666], ["Ga", 0.6667, 0.1667, 0.1666], ["Ga", 0.8333, 0.5, 0.1666], ["Ga", 0.0, 0.8333, 0.1666], ["Ga", 1.0, 0.3333, 0.1666], ["N", 0.0, 0.5, 0.1803], ["N", 0.1667, 0.8333, 0.1803], ["N", 0.0, 0.0, 0.1803], ["N", 0.1667, 0.3333, 0.1803], ["N", 0.3333, 0.6667, 0.1803], ["N", 0.3333, 0.1667, 0.1803], ["N", 0.5, 0.5, 0.1803], ["N", 0.6667, 0.8333, 0.1803], ["N", 0.5, 0.0, 0.1803], ["N", 0.6667, 0.3333, 0.1803], ["N", 0.8333, 0.6667, 0.1803], ["N", 0.8333, 0.1667, 0.1803], ["Ga", 0.0, 0.5, 0.2222], ["Ga", 0.1667, 0.8333, 0.2222], ["Ga", 0.0, 0.0, 0.2222], ["Ga", 0.1667, 0.3333, 0.2222], ["Ga", 0.3333, 0.6667, 0.2222], ["Ga", 0.3333, 0.1667, 0.2222], ["Ga", 0.5, 0.5, 0.2222], ["Ga", 0.6667, 0.8333, 0.2222], ["Ga", 0.5, 0.0, 0.2222], ["Ga", 0.6667, 0.3333, 0.2222], ["Ga", 0.8333, 0.6667, 0.2222], ["Ga", 0.8333, 0.1667, 0.2222], ["N", 0.1667, 0.6667, 0.2359], ["N", 0.3333, 1.0, 0.2359], ["N", 0.1667, 0.1667, 0.2359], ["N", 0.3333, 0.5, 0.2359], ["N", 0.5, 0.8333, 0.2359], ["N", 0.5, 0.3333, 0.2359], ["N", 0.6667, 0.6667, 0.2359], ["N", 0.8333, 1.0, 0.2359], ["N", 0.6667, 0.1667, 0.2359], ["N", 0.8333, 0.5, 0.2359], ["N", 0.0, 0.8333, 0.2359], ["N", 1.0, 0.3333, 0.2359], ["H", 0.3333, 1.0, 0.2577], ["H", 0.1667, 0.1667, 0.2577], ["H", 0.3333, 0.5, 0.2577], ["H", 0.5, 0.8333, 0.2577], ["H", 0.6667, 0.6667, 0.2577], ["H", 0.6667, 0.1667, 0.2577], ["H", 0.8333, 0.5, 0.2577], ["H", 0.0, 0.8333, 0.2577], ["H", 1.0, 0.3333, 0.2577], ["Ta", 0.1631, 0.9073, 0.8307], ["O", 0.4724, 0.5002, 0.6375], ["O", 0.705, 0.8585, 0.9625], ["O", 0.8189, 0.6576, 0.6442], ["O", 0.1269, 0.7332, 0.8103], ["Ta", 0.0111, 0.1533, 0.6656], ["Ta", 0.6584, 0.2546, 0.8878], ["O", 0.8582, 0.1554, 0.961], ["O", 0.5796, 0.3155, 0.7925], ["O", 0.5674, 0.2689, 0.8528], ["O", 0.9741, 0.1503, 0.7414], ["O", 0.6751, 0.0507, 0.7396], ["Ta", 0.9859, 0.3106, 0.9333], ["O", 0.9623, 0.6372, 0.9121], ["O", 0.7733, 0.9621, 0.7864], ["O", 0.7001, 0.5341, 0.7225], ["Ta", 0.4875, 0.9708, 0.754], ["O", 0.7813, 0.3377, 0.7451], ["O", 0.8235, 0.0241, 0.6864], ["O", 0.3044, 0.336, 0.7922], ["O", 0.0925, 0.0429, 0.8379], ["O", 0.5056, 0.8583, 0.6861], ["O", 0.2765, 0.8911, 0.6921], ["O", 0.2024, 0.8673, 0.9617], ["O", 0.6639, 0.4332, 0.911], ["Ta", 0.3544, 0.3511, 0.6601], ["O", 0.8581, 0.8643, 0.7407], ["O", 0.7299, 0.2044, 0.6931], ["O", 0.3357, 0.6385, 0.9609], ["O", 0.8258, 0.3269, 0.9162], ["O", 0.6052, 0.7332, 0.806], ["Ta", 0.4868, 0.3372, 0.9353], ["Ta", 0.7048, 0.2922, 0.8251], ["Ta", 0.1777, 0.4527, 0.7067], ["O", 0.0425, 0.6329, 0.7526], ["Ta", 0.0458, 0.5705, 0.7887], ["O", 0.0545, 0.0379, 0.6934], ["Ta", 0.6883, 0.4379, 0.7583], ["O", 0.3709, 0.3801, 0.9137], ["O", 0.3563, 0.1737, 0.9592], ["Nb", 0.3689, 0.2188, 0.7801], ["O", 0.9809, 0.4707, 0.6387], ["Nb", 0.6189, 0.9017, 0.8188], ["O", 0.6699, 0.8453, 0.6381], ["O", 0.2958, 0.443, 0.7391], ["Nb", 0.8296, 0.5018, 0.9383], ["O", 0.1581, 0.6091, 0.7005], ["O", 0.8414, 0.6394, 0.962], ["Ta", 0.834, 0.2196, 0.7249], ["Ta", 0.1555, 0.773, 0.72], ["Ta", 0.7415, 0.7761, 0.7744], ["O", 0.6517, 0.3654, 0.9619], ["Ta", 0.8476, 0.9794, 0.9378], ["O", 0.8594, 0.4419, 0.8005], ["Ta", 0.3475, 0.8471, 0.6575], ["O", 0.1482, 0.4782, 0.7891], ["O", 0.0013, 0.031, 0.6383], ["O", 0.9518, 0.4544, 0.9609], ["O", 0.3791, 0.8791, 0.9122], ["O", 0.8264, 0.4688, 0.6844], ["Ta", 0.3456, 0.9935, 0.9378], ["O", 0.3028, 0.944, 0.8523], ["Ta", 0.6631, 0.855, 0.6765], ["O", 0.9934, 0.9976, 0.9611], ["Ta", 0.9421, 0.0226, 0.8167], ["O", 0.6841, 0.3068, 0.637], ["Ta", 0.8302, 0.3312, 0.6593], ["O", 0.4655, 0.4753, 0.9605], ["O", 0.4895, 0.9074, 0.7904], ["O", 0.0137, 0.799, 0.8592], ["O", 0.8675, 0.1841, 0.6407], ["O", 0.984, 0.3124, 0.6894], ["O", 0.1658, 0.3139, 0.6394], ["O", 0.6616, 0.6893, 0.6906], ["O", 0.4791, 0.1781, 0.9137], ["O", 0.1511, 0.3501, 0.9594], ["O", 0.1856, 0.9601, 0.9103], ["O", 0.492, 0.017, 0.9616], ["O", 0.4939, 0.3818, 0.7496], ["O", 0.4424, 0.1077, 0.7545], ["O", 0.3451, 0.2037, 0.64], ["O", 0.7935, 0.9756, 0.8417], ["O", 0.9269, 0.8625, 0.7981], ["O", 0.5129, 0.8336, 0.8524], ["O", 0.886, 0.8633, 0.9109], ["Ta", 0.4958, 0.5235, 0.7207], ["O", 0.1466, 0.4578, 0.9138], ["O", 0.6835, 0.9187, 0.9104], ["Ta", 0.3228, 0.5159, 0.932], ["O", 0.1979, 0.1671, 0.7541], ["O", 0.9572, 0.1555, 0.9134], ["O", 0.3287, 0.8127, 0.741], ["O", 0.0477, 0.3878, 0.7399], ["O", 0.5849, 0.6781, 0.7475], ["Ta", 0.038, 0.0126, 0.7319], ["Ta", 0.1388, 0.3125, 0.7682], ["O", 0.476, 0.385, 0.6916], ["O", 0.2805, 0.0602, 0.8016], ["O", 0.4877, 0.995, 0.6378], ["Ta", 0.8087, 0.625, 0.6838], ["O", 0.0206, 0.1998, 0.7979], ["O", 0.7612, 0.6073, 0.7776], ["O", 0.9819, 0.7407, 0.6986], ["O", 0.813, 0.3345, 0.8585], ["O", 0.3761, 0.552, 0.6935], ["O", 0.6097, 0.0741, 0.8848], ["O", 0.4328, 0.6636, 0.906], ["Ta", 0.517, 0.8576, 0.8933], ["O", 0.6785, 0.1216, 0.8168], ["Ta", 0.0169, 0.8189, 0.8986], ["O", 0.1958, 0.8392, 0.638], ["O", 0.3339, 0.689, 0.6395], ["O", 0.1344, 0.9129, 0.74], ["O", 0.1917, 0.2914, 0.6884]]}, "definitions": "The barrier for holes is the channel's valence edge less the insulator's, and that for electrons is the insulator's conduction edge less the channel's. By our own rule, the glass's valence edge passes over one filled level for every 20 anions, which in oxides usually puts it 0.2 to 0.7 eV under the highest, and with nitrogen can put it further. Its conduction edge passes over up to as many empty levels that are spread over fewer than ten atoms.", "run_times": ["r²SCAN and HSE06 on the channel's crystal (4 atoms): 11 s on 16 vCPUs (Intel Xeon).", "melt, quench and vibrations of the glass with PET-MAD, 6 runs (98 atoms): 965 to 2,458 s each on 4 vCPUs (AMD EPYC, Intel Xeon).", "r²SCAN relaxation of the glass in the DFT code, 6 runs (98 atoms): 195 to 579 s each on 16 vCPUs (AMD EPYC, Intel Xeon).", "levels of the glass in the DFT code, once with HSE06 and twice with dielectric-dependent PBE0, 6 runs (98 atoms): 255 to 442 s each on 16 vCPUs (AMD EPYC, Intel Xeon).", "melt and quench of the insulator on the channel with PET-MAD, 10 runs (282 atoms): 638 to 1,809 s each on 16 vCPUs (AMD EPYC, Intel Xeon).", "r²SCAN relaxation of the stack in the DFT code, 10 runs (372 atoms): 343 to 1,352 s each on 16 vCPUs (AMD EPYC, Intel Xeon)."]}